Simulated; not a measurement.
{"formula": "Mg2Pd6Ag", "space_group": "P4_2/mnm", "property": "plasma frequency and Fermi velocity", "method": {"name": "r²SCAN", "program": "The DFT code and BoltzTraP2 26.3.1", "known_error": "In our tests on 28 metals, its plasma frequencies missed the measured ones by 13% in the median and were mostly too high, most of all in the magnets Fe and FeSn, at 1.7 and 2.6 times the measured."}, "notes": ["BoltzTraP2 interpolated the bands from 504 irreducible k-points. The sums over the Fermi surface are at 300 K, without spin–orbit coupling. The plasma frequency is Drude's, unscreened. All electrons are taken to have one mean free path λ, which isn't calculated. Correlations that make electrons heavier are left out."], "values": {"plasma_frequency_eV": 3.77, "rms_fermi_velocity_1e5_m_per_s": 4.63, "resistivity_times_mean_free_path_1e-16_ohm_m2": 20.0, "lowest_plasma_frequency_eV": 2.75, "highest_plasma_frequency_eV": 4.19, "resistivity_times_mean_free_path_along_best_axis_1e-16_ohm_m2": 16.8, "resistivity_times_mean_free_path_along_worst_axis_1e-16_ohm_m2": 32.6}, "structure": {"cell": {"a": 8.303, "c": 4.031}, "sites": [["Mg", "4f", 0.3239, 0.3239, 0], ["Pd", "4g", 0.3389, 0.6611, 0], ["Pd", "8i", 0.0043, 0.6652, 0], ["Ag", "2a", 0, 0, 0]], "relaxed_in": "r²SCAN", "starting_structure": "a calculated one from the Alexandria database"}, "ground_state": {"method": "r²SCAN", "program": "dft", "energy_above_hull_meV_per_atom": 12, "magnetic_order": "none"}, "notes_on_the_results": {"notes": ["The plasma frequency is 4.19 eV in the ab plane and 2.75 along c, with a root mean square of 3.77. On their own k-mesh, these sums have 0.39 states per eV and atom at the Fermi level.", "The resistivity times λ is 16.8 × 10⁻¹⁶ Ω m² in the ab plane and 32.6 along c, with a harmonic mean of 20.0."]}, "run_times": {"this_property": ["r²SCAN single point with band energies, 7 runs (18 atoms, 160 k-points): from 8 s (bands at 40 k-points) to 2.2 min (bands at 320 k-points) on 16 vCPUs, summing to 5.8 min.", "BoltzTraP2, band interpolation and Boltzmann transport, 4 runs (18 atoms, 10 bands): from 8 s (40 irreducible k-points) to 11 s (210 irreducible k-points) on 4 vCPUs (AMD EPYC), summing to 39 s.", "Together these used 95 vCPU-minutes."]}}